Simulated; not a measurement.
{"formula": "La2RuIn", "space_group": "Amm2", "property": "relaxed structure and formation energy", "method": {"name": "r²SCAN", "program": "dft", "known_error": "On alloys and other crystals with few anions or none in our tests, it missed measured formation enthalpies by 0.05 eV per atom and volumes by 1.5% on average. Its competing phases and elements may have used any of our builds. Put on one zero, their energies agreed within 0.13 meV per atom in nine of ten, but about one magnetic run in fifty ended in another state."}, "notes": ["A learned potential took the relaxation's first steps, and DFT finished it. No distortion of lower symmetry was looked for, except any that an order of spins or orbitals brings, so the crystal may be unstable against one.", "The hull is built from a list of measured and predicted phases of these elements, in the same method. Most of those were relaxed by a learned potential and then loosely by DFT, which in a few left the potential's cell as it was.", "In our tests the cohesive energies of 22 transition metals missed by 0.4 eV per atom on average, and a compound carries its elements' errors in proportion.", "The states at the Fermi level are averaged over about 0.1 eV.", "A label such as La1 counts that element's sites, in the structure's order.", "The formation energy is relative to double hcp La, hcp Ru and tetragonal In."], "values": {"formation_energy_eV_per_atom": -0.434, "energy_above_hull_meV_per_atom": 69, "cohesive_energy_eV_per_atom": 4.57, "band_gap_eV": 0.0, "states_at_fermi_level_per_eV_per_atom": 0.68, "unenhanced_sommerfeld_coefficient_mJ_per_K2_per_mol_of_atoms": 1.6, "density_g_per_cm3": 7.35, "volume_Å3_per_atom": 27.88, "magnetic_order": "none", "dimensions_of_bonding": 3, "is_polar": true, "nearest_neighbours_Å": {"La–Ru": 2.34, "Ru–In": 2.86}, "neighbours": {"La1": "1 Ru at 2.34 Å, 4 In at 3.42 Å and 8 La (4 at 3.83, 2 at 3.93 and 2 at 4.07 Å)", "La2": "4 Ru at 3.17 Å, 3 In (2 at 3.36 and 1 at 3.45 Å) and 8 La (4 at 3.83, 2 at 3.93 and 2 at 4.07 Å)", "Ru": "5 La (1 at 2.34 and 4 at 3.17 Å) and 2 In at 2.86 Å", "In": "2 Ru at 2.86 Å (87° apart) and 7 La (2 at 3.36, 4 at 3.42 and 1 at 3.45 Å)"}, "shortest_distances_of_other_pairs_Å": {"Ru–Ru": 3.93, "In–In": 3.93}, "lowest_mixture_of_other_formulas": [{"formula": "La9Ru4In5", "space_group": "I4/mmm", "share_of_atoms": 0.643, "formation_energy_eV_per_atom": -0.525, "structure_is_from": "OQMD"}, {"formula": "La5Ru3In2", "space_group": "I2_13", "share_of_atoms": 0.357, "formation_energy_eV_per_atom": -0.464, "structure_is_by_analogy": true}], "energy_above_that_mixture_meV_per_atom": 69}, "structure": {"cell": {"a": 3.933, "b": 4.963, "c": 11.426}, "sites": [["La", "2a", 0, 0, 0], ["La", "2b", 0.5, 0, 0.3119], ["Ru", "2a", 0, 0, 0.7948], ["In", "2b", 0.5, 0, 0.6135]], "relaxed_in": "r²SCAN", "before_relaxation": {"source": "a calculated one from the Alexandria database", "space_group": "Amm2", "cell": {"a": 3.912, "b": 4.939, "c": 11.534}, "sites": [["La", "2a", 0, 0, 0], ["La", "2b", 0.5, 0, 0.3086], ["Ru", "2a", 0, 0, 0.7905], ["In", "2b", 0.5, 0, 0.6091]]}}, "notes_on_the_results": {"notes": ["Another structure of this formula, one built by analogy with a form of Ce₂RuAl, in space group P6_3cm, lies 44 meV per atom below the crystal. That structure has a formation energy of −0.479 eV per atom and 26.2 Å³ per atom, and is listed with 24 atoms in its primitive cell. On its own mesh of k-points, that structure's gap is zero in r²SCAN.", "No lower state came from starting with parallel or opposed spins."]}, "run_times": {"relaxation_and_ground_state": ["The learned potential PET-MAD, first guess at the structure, which DFT may not use (4 atoms): 11 s on 4 vCPUs (Intel Xeon).", "r²SCAN single point, 10 runs: from 10 s (4 atoms, 270 k-points, light settings) to 39 s (8 atoms, 168 k-points, spin-polarised, light settings) on 4 vCPUs (Intel Xeon), summing to 3.7 min.", "r²SCAN single point (8 atoms, 168 k-points, spin-polarised, light settings): 11 s on 16 vCPUs (Intel Xeon).", "r²SCAN relaxation (4 atoms, 336 k-points, 6 steps): 27 s on 4 vCPUs (Intel Xeon).", "r²SCAN relaxation (4 atoms, 1,920 k-points, 5 steps): 27 s on 16 vCPUs (Intel Xeon).", "r²SCAN single point with band energies (4 atoms, 384 k-points, bands at 316 k-points): 36 s on 4 vCPUs (Intel Xeon).", "Together these used 30 vCPU-minutes."]}}